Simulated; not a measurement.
{"formula": "BaCu2GeSe4", "space_group": "P3_121", "property": "relaxed structure and formation energy", "method": {"name": "r²SCAN+rVV10", "program": "dft", "known_error": "On compounds with a large volume per atom in our tests, it missed measured formation enthalpies by 0.06 eV per atom and volumes by 1.7% on average. Its competing phases and elements may have used any of our builds. Put on one zero, their energies agreed within 0.13 meV per atom in nine of ten, but about one magnetic run in fifty ended in another state."}, "notes": ["A learned potential took the relaxation's first steps, and DFT finished it. No distortion of lower symmetry was looked for, except any that an order of spins or orbitals brings, so the crystal may be unstable against one.", "The hull is built from a list of measured and predicted phases of these elements, in the same method. Most of those were relaxed by a learned potential and then loosely by DFT, which in a few left the potential's cell as it was.", "In our tests the cohesive energies of 22 transition metals missed by 0.4 eV per atom on average, and a compound carries its elements' errors in proportion.", "A label such as Se1 counts that element's sites, in the structure's order.", "The formation energy is relative to bcc Ba, fcc Cu, diamond Ge and trigonal Se.", "Our list of phases has no other structure of this formula, so none was compared.", "r²SCAN+rVV10 puts Cu's and Ag's filled d levels too high, so such a compound's gap is typically 0.6 to 1.1 eV too narrow, and can close."], "structure": {"cell": {"a": 6.493, "c": 16.159}, "sites": [["Ba", "3a", 0.4508, 0, "1/3"], ["Cu", "6c", 0.0752, 0.4289, 0.4217], ["Ge", "3b", 0.2866, 0, "5/6"], ["Se", "6c", 0.0372, 0.5317, 0.0517], ["Se", "6c", 0.1054, 0.7706, 0.4965]], "relaxed_in": "r²SCAN+rVV10", "before_relaxation": {"source": "a calculated one from the Materials Project", "space_group": "P3_121", "cell": {"a": 6.597, "c": 16.405}, "sites": [["Ba", "3a", 0.4487, 0, "1/3"], ["Cu", "6c", 0.0775, 0.4332, 0.4222], ["Ge", "3b", 0.2864, 0, "5/6"], ["Se", "6c", 0.0406, 0.5321, 0.051], ["Se", "6c", 0.1062, 0.7703, 0.4975]]}}, "values": {"formation_energy_eV_per_atom": -0.841, "energy_above_hull_meV_per_atom": 10, "cohesive_energy_eV_per_atom": 4.01, "band_gap_eV": 0.86, "gap_is_direct": true, "least_direct_gap_eV": 0.86, "density_g_per_cm3": 5.51, "volume_Å3_per_atom": 24.58, "magnetic_order": "none", "dimensions_of_bonding": 3, "is_polar": false, "nearest_neighbours_Å": {"Ge–Se": 2.38, "Cu–Se": 2.42, "Ba–Se": 3.3}, "neighbours": {"Ba": "8 Se (4 at 3.30, 2 at 3.33 and 2 at 3.37 Å)", "Cu": "4 Se at 2.42 to 2.48 Å [CuSe₄, with angles of 96 to 129°]", "Ge": "4 Se at 2.38 Å [GeSe₄ tetrahedron, angles 104 to 115°]", "Se1": "1 Ge at 2.38 Å, 2 Cu at 2.42 and 2.48 Å and 2 Ba at 3.33 and 3.37 Å", "Se2": "1 Ge at 2.38 Å, 2 Cu at 2.43 and 2.45 Å and 2 Ba at 3.30 Å"}, "shortest_distances_of_other_pairs_Å": {"Ba–Cu": 3.56, "Cu–Ge": 3.81}, "lowest_mixture_of_other_formulas": [{"formula": "Cu3GeSe4", "space_group": "I-42m", "share_of_atoms": 0.5, "formation_energy_eV_per_atom": -0.299, "structure_is_from": "OQMD"}, {"formula": "Ba2GeSe4", "space_group": "P2_1/m", "share_of_atoms": 0.438, "formation_energy_eV_per_atom": -1.604, "structure_is_from": "the Materials Project"}, {"formula": "Cu", "share_of_atoms": 0.062}], "energy_above_that_mixture_meV_per_atom": 10}, "measured": ["The measured band gap is 2.03 eV, at room temperature, by optical absorption, on a film, taken here to be of the form with space group P3_121 (Kim et al., Journal of Materials Chemistry A, 2021).", "The measured optical gap is 1.91 eV, at an unstated temperature, taken here to be of the form with space group P3_121 (Wessler et al., Chemistry of Materials, 2018).", "A measured gap includes the effects of vibrations and of spin–orbit coupling, which usually narrow it, and an optical one is lower again by the exciton's binding. Where the gap is indirect, a value that isn't said to be direct or indirect may be the lowest direct gap.", "Measured: band gap 1.88 eV (powder).", "Measured on Cu2BaGeSe4 (trigonal, P31): density 5.462 g/cm³ (single crystal, from X-ray cell).", "Measured on Cu2BaGeSe4 (trigonal, P31): density 5.451 g/cm³ (from X-ray cell)."], "notes_on_the_results": {"notes": ["Through its 8 Se, Ba shares faces with 2 Cu, edges with 4 Cu and 2 Ge, and corners with 8 Ba, 2 Cu and 4 Ge. Through its 4 Se, Cu shares a face with 1 Ba, edges with 2 Ba, and corners with 1 Ba, 4 Cu (Cu–Se–Cu 128 to 131°) and 4 Ge. Through its 4 Se, Ge shares edges with 2 Ba, and corners with 4 Ba and 8 Cu.", "The relaxed crystal is itself among the listed phases, one from the Materials Project, and the Materials Project or the COD lists a sample in its space group.", "No moments survive from a start with parallel spins.", "The band gap is direct, at Γ."]}, "run_times": {"relaxation_and_ground_state": ["The learned potential PET-MAD, first guess at the structure, which DFT may not use (24 atoms): 10 s on 4 vCPUs (AMD EPYC).", "r²SCAN+rVV10 single point, 2 runs (24 atoms): 24 s (72 k-points) and 31 s (36 k-points, spin-polarised) on 16 vCPUs (AMD EPYC).", "r²SCAN+rVV10 relaxation (24 atoms, 50 k-points, 5 steps): 31 s on 16 vCPUs (AMD EPYC).", "r²SCAN+rVV10 single point with band energies, 3 runs (24 atoms, 50 k-points): from 21 s (bands at 3 k-points) to 42 s (bands at 51 k-points) on 16 vCPUs (AMD EPYC), summing to 87 s.", "Together these used 47 vCPU-minutes."]}}